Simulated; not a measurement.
{"material": "amorphous Fe₅₆Co₁₉B₁₅W₁₀", "nominal_atomic_percent": {"B": 15.0, "Co": 19.0, "Fe": 56.0, "W": 10.0}, "how_its_cells_were_made": "The learned potential PET-OMat-S 1.0 cooled 4 melts of about 100 atoms (starting temperature 3400 to 4000 K) at 93 to 110 K/ps, with its pressure corrected to DFT's, to 45% of their starting temperature, and then to 300 K in a few ps. VASP, in r²SCAN at one k-point, with collinear spin from a ferromagnetic start, then relaxed each glass's atoms and volume at 0 K. So fast a quench leaves more disorder than a real glass has, and the composition may really crystallise or unmix.", "cell": "Number 2 of 4. One cell's values scatter about the glass's.", "atoms_in_the_cell": {"B": 15, "Co": 19, "Fe": 56, "W": 10}, "structure": {"method": "A learned potential's quench, relaxed in r²SCAN by VASP.", "cubic_cell_side_angstrom": 10.386, "positions_angstrom": {"B": [[6.83, 2.87, 2.75], [0.41, 4.77, 3.35], [8.85, 4.75, 0.91], [8.87, 6.45, 8.71], [6.58, 1.76, 7.16], [4.05, 3.61, 0.01], [8.03, 10.22, 4.79], [1.58, 5.38, 9.72], [5.66, 9.21, 2.01], [0.04, 2.43, 8.76], [4.35, 6.53, 4.49], [6.03, 5.1, 8.08], [5.29, 1.97, 2.45], [9.92, 9.03, 7.09], [4.49, 7.7, 5.91]], "Co": [[0.45, 2.44, 4.12], [1.06, 9.37, 0.74], [0.34, 7.03, 9.99], [1.41, 8.75, 6.25], [2.17, 3.71, 5.66], [3.76, 1.94, 9.29], [1.59, 3.34, 2.29], [0.91, 4.64, 7.37], [0.16, 1.69, 1.39], [6.4, 3.72, 6.56], [7.51, 9.62, 1.03], [7.8, 8.49, 3.24], [3.29, 9.95, 9.93], [0.24, 0.56, 7.64], [5.59, 3.19, 8.68], [6.57, 7.27, 1.47], [7.76, 1.56, 1.4], [5.76, 8.5, 7.43], [7.0, 9.33, 9.21]], "Fe": [[6.29, 6.35, 3.65], [9.82, 4.58, 5.19], [9.19, 8.54, 9.14], [2.83, 8.0, 4.3], [5.9, 2.89, 0.64], [3.28, 4.54, 8.58], [5.94, 6.16, 6.15], [7.51, 4.56, 9.56], [5.14, 8.44, 3.79], [10.11, 0.32, 5.28], [2.92, 5.03, 0.96], [9.0, 6.13, 2.83], [5.15, 0.26, 8.14], [1.58, 3.35, 10.06], [3.36, 1.96, 1.3], [6.79, 6.85, 9.01], [6.94, 1.38, 9.41], [8.45, 2.56, 7.95], [9.51, 8.44, 1.6], [3.29, 2.71, 3.79], [1.43, 7.14, 2.09], [8.28, 6.47, 5.09], [5.31, 0.44, 0.75], [1.45, 0.99, 9.87], [4.52, 6.51, 8.07], [6.76, 8.51, 5.35], [9.33, 8.54, 5.11], [1.12, 8.97, 8.73], [1.96, 2.48, 7.75], [0.44, 5.11, 1.19], [9.94, 4.77, 9.23], [4.25, 6.7, 2.17], [3.45, 8.52, 7.91], [3.95, 9.67, 5.9], [8.25, 5.06, 7.14], [5.15, 5.47, 10.29], [4.78, 4.1, 2.42], [1.69, 0.7, 2.76], [5.16, 8.35, 10.25], [2.65, 0.28, 7.76], [10.2, 6.85, 7.03], [0.61, 6.69, 4.58], [6.95, 4.91, 1.66], [2.95, 6.16, 6.09], [6.74, 0.45, 3.23], [1.88, 6.64, 8.07], [9.29, 0.3, 2.95], [7.22, 4.37, 4.36], [8.04, 7.73, 7.2], [8.53, 6.64, 0.38], [4.54, 4.46, 5.14], [6.05, 0.35, 5.61], [9.07, 2.93, 0.04], [5.68, 2.47, 4.45], [10.31, 2.59, 6.45], [0.8, 9.06, 3.56]], "W": [[4.22, 2.13, 6.48], [8.08, 10.38, 7.16], [2.59, 5.31, 3.56], [9.3, 0.49, 9.86], [8.11, 2.11, 5.18], [2.87, 7.29, 10.24], [2.1, 0.94, 5.36], [9.05, 3.42, 2.7], [4.21, 0.37, 3.61], [3.28, 9.09, 1.86]]}}, "density": {"method": "The volume that VASP's r²SCAN gave after the learned potential's quench.", "known_error": "Against 31 measured amorphous metals it was 3% high on average, and its root-mean-square error in a change was 9%.", "g_per_cm3": 9.26}}